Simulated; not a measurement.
{"formula": "Li5VO4F", "space_group": "Cc", "property": "magnetic ground state among collinear orders", "method": {"name": "r²SCAN+U (U = 1 eV on V)", "program": "dft", "known_error": "On oxides and halides with a U in our tests, it told rightly whether a magnet has a net moment or is an antiferromagnet in 158 of 184, missed measured ordered moments by 0.3 μB on average, and gave an order to 10 of 11 that really have none. Its competing phases and elements may have used any of our builds. Put on one zero, their energies agreed within 0.13 meV per atom in nine of ten, but about one magnetic run in fifty ended in another state."}, "notes": ["The moments are spins alone, and a site's is that within a sphere whose radius is about 0.4 of its atom's shortest bond.", "A label such as O2 counts that element's sites, in the structure's order.", "A U can give moments to a compound with one d electron that really has none, as it does the metal SrVO₃, and VO₂, whose ions really pair."], "caution": "Some of these results are doubtful; see the notes after them.", "values": {"magnetic_order": "ferromagnetic", "kind_of_order_is_decided_in_this_method": false, "net_moment_μB_per_formula_unit": 1.0, "magnetisation_T": 0.11, "site_moments_μB": {"V": 0.72, "O2": 0.03}, "list_of_orders": [{"order": "parallel spins", "energy_meV_per_magnetic_atom": 0}, {"order": "spins opposed in half of the V–V pairs at 4.68 Å, none at 5.25 Å and half at 5.48 Å", "energy_meV_per_magnetic_atom": 0.1}, {"order": "spins opposed in none of the V–V pairs at 4.68 Å, half at 5.25 Å and half at 5.48 Å", "energy_meV_per_magnetic_atom": 0.2}, {"order": "spins opposed in all of the V–V pairs at 4.68 Å, none at 5.25 Å and all at 5.48 Å", "energy_meV_per_magnetic_atom": 0.2}]}, "structure": {"cell": {"a": 5.672, "b": 8.826, "c": 8.794, "beta": 102.08}, "sites": [["Li", "4a", 0, 0.1188, 0], ["Li", "4a", 0.048, 0.3445, 0.4897], ["Li", "4a", 0.1611, 0.1685, 0.2995], ["Li", "4a", 0.3002, 0.3366, 0.1172], ["Li", "4a", 0.3493, 0.1187, 0.6095], ["V", "4a", 0.1307, 0.409, 0.7855], ["O", "4a", 0.0278, 0.3404, 0.9487], ["O", "4a", 0.183, 0.3887, 0.3083], ["O", "4a", 0.3239, 0.3387, 0.6665], ["O", "4a", 0.3461, 0.1095, 0.1391], ["F", "4a", 0.0194, 0.1171, 0.4824]], "relaxed_in": "r²SCAN+U (U = 1 eV on V)", "starting_structure": "a calculated one from the Materials Project"}, "ground_state": {"method": "r²SCAN+U", "program": "dft", "energy_above_hull_meV_per_atom": 57}, "notes_on_the_results": {"notes": ["By their coarse meshes of k-points, the list's energies can be several meV off.", "The lowest orders that were compared lie within 1 meV per magnetic atom of each other, so in this method the crystal would order only below about 10 K, if at all, unless other pairs of spins couple more strongly.", "The magnetic order is undecided, since the lowest states are too close to rank with confidence. One of them has opposed spins and no net moment, and the values are for another.", "This is the lowest state found from 12 collinear starts. The list's distances and energies, per V, are from rougher runs with fewer k-points, on the structure relaxed from parallel spins. The gap depends on the order: in r²SCAN+U and on the same k-points, another state, with opposed spins and no net moment, has a gap that is 0.09 eV wider. The list leaves out further states, from +0.2 up.", "The electrons with a U may settle in several states, and this is the lowest that a search found in this cell."]}}